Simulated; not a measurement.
{"series": "Conductors on both sides of about 45 O atoms per nm²", "what_changes": "the conductor", "about": "These values are gathered from the members' own records, and the series may have further members that aren't given here. A pair of members is compared in the methods that have both. The methods disagree on it if two put it in opposite orders, each by more than any stated margin, and it's otherwise too close to tell if one is within that margin. Signs are counted likewise. A percentage is null where the mean size is within the margin. Agreement between methods doesn't show that they're right.", "quantities": [{"quantity": "the specific resistance at 300 K, in fΩ m²", "methods_and_checks": ["Landauer transmission at zero bias between perfect leads, by plane-wave DFT, with every method on one structure. The value is 1/G − (1/G₁ + 1/G₂)/2, where G₁ and G₂ are the ballistic conductances of the two leads alone. A join with foreign atoms is in the lowest form that was found with the conductors' faces free to rearrange, and not as a process would leave it. Leads of one conductor are aligned or twinned, so their clean join has no ordinary grain boundary and little or no resistance, whereas two conductors' has its own. Its values can differ twofold between nearly tied forms, or between repeats. This method missed its lab check. On sharp joins of 27 pairs of elemental metals, the main method differed from the resistances measured in cold, mostly sputtered multilayers by a factor of 1.8 on average, with 16 too high, and several off by over threefold. A magnet counted by a quarter of the sum of its two spins' resistances. Without the 4 pairs that mix most in those samples the mean factor was 1.6. Where two pairs' measurements differ by over 75%, it ordered them rightly 83% of the time. Through a layer of h-BN it was many orders of magnitude under the one measurement, whose transferred sheet may not have been in clean contact. We found no usable measurement for a conducting liner, a residue or a compound's join."], "members": [{"member": "Cu(111)", "note": "It has 45.2 per nm². From the bottom up, the repeat's layers of atoms around the O are 12 Cu / 12 Cu / 6 O / 8 Cu / 5 O / 8 Cu / 5 O / 8 Cu / 4 O / 8 Cu / 4 O / 8 Cu + 6 O (over 1.8 Å) / 12 Cu / 12 Cu, with 2.0, 1.5, 1.3, 1.1, 1.2, 1.2, 1.1, 1.1, 1.1, 1.1, 1.6, 2.2 and 2.1 Å between their mean heights. The plane there that the fewest bonds between the leads' atoms cross has 2% as many as in the lower crystal, counting a bond as fading from 2.6 to 2.91 Å. r²SCAN's resistance is with spin, and with moments of up to 0.6 μB at or near the join. Without spin the same structure has 12.2 fΩ m² (51% less). PBEsol kept moments too, so the value without spin needn't be the truer one. In PBEsol and LDA: some or all of the moments that the run started with faded. In PBEsol: the program warned of changed order. The largest moment between the leads is 0.6 μB in r²SCAN, 0.2 μB in PBEsol and 0.1 μB in LDA. Other forms, in r²SCAN: 20.5 (0.05 J/m² higher) and 30.4 (0.09 J/m² higher).", "r²SCAN": 25.1, "PBEsol": 12.0, "LDA": 11.5}, {"member": "Mo(001)", "note": "It has 45.3 per nm². From the bottom up, the repeat's layers of atoms around the O are 6 Mo / 6 Mo / 5 Mo + 4 O / 6 O + 2 Mo (over 0.6 Å) / 6 O + 5 Mo / 6 O + 2 Mo / 5 Mo + 4 O / 6 Mo + 1 O / 6 Mo / 6 Mo, with 1.5, 1.8, 1.9, 1.9, 1.9, 1.9, 1.8, 1.6 and 1.6 Å between their mean heights. One plane there is crossed by no bond of under 3.14 Å between the leads' atoms. r²SCAN's resistance is with spin, and with moments of up to 1.1 μB at or near the join. Without spin the same structure has 8.38 fΩ m² (41% less). PBEsol and LDA kept moments too, so the value without spin needn't be the truer one. In PBEsol and LDA: some or all of the moments that the run started with faded. The largest moment between the leads is 1.1 μB in r²SCAN, 0.6 μB in PBEsol and 0.4 μB in LDA. Other forms, in r²SCAN: 10.5 (0.06 J/m² higher).", "r²SCAN": 14.2, "PBEsol": 10.7, "LDA": 9.1}, {"member": "Mo(110)", "note": "It has 44.5 per nm². From the bottom up, the repeat's layers of atoms around the O are 8 Mo / 8 Mo / 1 O / 7 Mo / 8 O / 3 Mo / 8 O + 1 Mo / 2 Mo / 8 O / 8 Mo / 8 Mo, with 2.2, 1.4, 0.9, 1.3, 1.3, 1.1, 1.0, 1.5, 1.3 and 2.2 Å between their mean heights. One plane there is crossed by no bond of under 3.14 Å between the leads' atoms. r²SCAN's resistance is with spin, and with moments of up to 1.0 μB at or near the join. Without spin the same structure has 7.77 fΩ m² (37% less). PBEsol and LDA lost those moments, which may be an artefact of r²SCAN, so the value without spin is the one to compare across methods. In PBEsol and LDA: some or all of the moments that the run started with faded. The largest moment between the leads is 1.0 μB in r²SCAN, 0.0 μB in PBEsol and 0.0 μB in LDA. Other forms, in r²SCAN: 8.64 (0.04 J/m² higher) and 15 (0.08 J/m² higher)."}, {"member": "Ru(0001)", "note": "It has 45.6 per nm². From the bottom up, the repeat's layers of atoms around the O are 9 Ru / 9 Ru / 7 O (over 0.7 Å) / 3 Ru / 7 O / 4 Ru / 7 O / 5 O + 5 Ru (over 1.6 Å) / 9 Ru / 9 Ru, with 2.1, 1.5, 1.4, 0.9, 1.0, 1.1, 1.6, 2.1 and 2.1 Å between their mean heights. One plane there is crossed by no bond of under 3.04 Å between the leads' atoms. r²SCAN's resistance is with spin, and with moments of up to 0.9 μB at or near the join. Without spin the same structure has 3.33 fΩ m² (40% less). PBEsol and LDA lost those moments, which may be an artefact of r²SCAN, so the value without spin is the one to compare across methods. In PBEsol and LDA: some or all of the moments that the run started with faded. The largest moment between the leads is 0.9 μB in r²SCAN, 0.0 μB in PBEsol and 0.0 μB in LDA. Other forms, in r²SCAN: 4.29 (0.02 J/m² higher) and 4.53 (0.03 J/m² higher).", "r²SCAN": 5.6, "PBEsol": 3.02, "LDA": 3.01}, {"member": "W(110)", "note": "It has 45.8 per nm². From the bottom up, the repeat's layers of atoms around the O are 8 W / 8 W / 8 O / 4 O + 1 W (over 1.1 Å) / 1 W / 6 O + 2 W (over 1.1 Å) / 8 O / 8 W / 8 W, with 2.2, 1.2, 2.4, 1.1, 1.0, 2.3, 1.3 and 2.2 Å between their mean heights. One plane there is crossed by no bond of under 3.16 Å between the leads' atoms. In r²SCAN and LAK: under 1% of the channels pass, so this is tunnelling, for which the method gives only trends and orders of magnitude. Other forms, in r²SCAN: 3.86e+03 (0.12 J/m² higher) and 13.9 (0.13 J/m² higher).", "r²SCAN": 150.0, "PBEsol": 70.7, "LAK": 237.0, "PBEsol+SOC": 79.3}]}, {"quantity": "the least work of separation that was found, with the foreign atoms free to take either face, in J/m²", "methods_and_checks": ["Plane-wave DFT, at 0 K, with the other methods as single points. A join with foreign atoms is in the lowest form that was found with the conductors' faces free to rearrange, and not as a process would leave it. Leads of one conductor are aligned or twinned, so their clean join has no ordinary grain boundary and little or no resistance, whereas two conductors' has its own. Its values can differ twofold between nearly tied forms, or between repeats. The work of separation is the least that was found for a cut at the join, with the foreign atoms free to take any place on either face, so a fast crack may need more. The leads' atoms only relax after each such move, though that can rebuild a face. None comes from or goes to the bulk on parting, so the faces keep any vacancies of the join. Works of adhesion missed our lab check, on 12 similar pairs, nearly all with Cu. Clean cells at 0 K differed from the measurements, most of which were made hot, by 99% of their size on average (10 too high)."], "members": [{"member": "Cu(111)", "note": "It has 45.2 per nm². From the bottom up, the repeat's layers of atoms around the O are 12 Cu / 12 Cu / 6 O / 8 Cu / 5 O / 8 Cu / 5 O / 8 Cu / 4 O / 8 Cu / 4 O / 8 Cu + 6 O (over 1.8 Å) / 12 Cu / 12 Cu, with 2.0, 1.5, 1.3, 1.1, 1.2, 1.2, 1.1, 1.1, 1.1, 1.1, 1.6, 2.2 and 2.1 Å between their mean heights. The plane there that the fewest bonds between the leads' atoms cross has 2% as many as in the lower crystal, counting a bond as fading from 2.6 to 2.91 Å. On parting, 4 Cu of the leads moved by over 1 Å (up to 1.6), and the work includes whatever that rebuilding gains.", "r²SCAN": 0.93, "PBEsol": 0.71, "RPBE": 0.34}, {"member": "Mo(001)", "note": "It has 45.3 per nm². From the bottom up, the repeat's layers of atoms around the O are 6 Mo / 6 Mo / 5 Mo + 4 O / 6 O + 2 Mo (over 0.6 Å) / 6 O + 5 Mo / 6 O + 2 Mo / 5 Mo + 4 O / 6 Mo + 1 O / 6 Mo / 6 Mo, with 1.5, 1.8, 1.9, 1.9, 1.9, 1.9, 1.8, 1.6 and 1.6 Å between their mean heights. One plane there is crossed by no bond of under 3.14 Å between the leads' atoms.", "r²SCAN": 1.62, "PBEsol": 1.51, "RPBE": 0.78}, {"member": "Mo(110)", "note": "It has 44.5 per nm². From the bottom up, the repeat's layers of atoms around the O are 8 Mo / 8 Mo / 1 O / 7 Mo / 8 O / 3 Mo / 8 O + 1 Mo / 2 Mo / 8 O / 8 Mo / 8 Mo, with 2.2, 1.4, 0.9, 1.3, 1.3, 1.1, 1.0, 1.5, 1.3 and 2.2 Å between their mean heights. One plane there is crossed by no bond of under 3.14 Å between the leads' atoms. On parting, 2 Mo of the leads moved by over 1 Å (up to 2.4), and the work includes whatever that rebuilding gains. A small or negative work, as in RPBE, is unsure, since these methods have no long-range dispersion and only r²SCAN relaxed the gap. A negative one can mean that the rearranged halves lie lower, or that the faces repel at that gap in that method.", "r²SCAN": 0.92, "PBEsol": 0.81, "RPBE": -0.04}, {"member": "Ru(0001)", "note": "It has 45.6 per nm². From the bottom up, the repeat's layers of atoms around the O are 9 Ru / 9 Ru / 7 O (over 0.7 Å) / 3 Ru / 7 O / 4 Ru / 7 O / 5 O + 5 Ru (over 1.6 Å) / 9 Ru / 9 Ru, with 2.1, 1.5, 1.4, 0.9, 1.0, 1.1, 1.6, 2.1 and 2.1 Å between their mean heights. One plane there is crossed by no bond of under 3.04 Å between the leads' atoms. On parting, 4 Ru of the leads moved by over 1 Å (up to 1.9), and the work includes whatever that rebuilding gains. A small or negative work, as in RPBE, is unsure, since these methods have no long-range dispersion and only r²SCAN relaxed the gap.", "r²SCAN": 0.72, "PBEsol": 0.51, "RPBE": 0.1}, {"member": "W(110)", "note": "It has 45.8 per nm². From the bottom up, the repeat's layers of atoms around the O are 8 W / 8 W / 8 O / 4 O + 1 W (over 1.1 Å) / 1 W / 6 O + 2 W (over 1.1 Å) / 8 O / 8 W / 8 W, with 2.2, 1.2, 2.4, 1.1, 1.0, 2.3, 1.3 and 2.2 Å between their mean heights. One plane there is crossed by no bond of under 3.16 Å between the leads' atoms. On parting, 3 W of the leads moved by over 1 Å (up to 4.3), and the work includes whatever that rebuilding gains. A small or negative work, as in r²SCAN, PBEsol and RPBE, is unsure, since these methods have no long-range dispersion and only r²SCAN relaxed the gap. A negative one can mean that the rearranged halves lie lower, or that the faces repel at that gap in that method.", "r²SCAN": 0.11, "PBEsol": 0.0, "RPBE": -0.01}], "agreement": {"margin": 0.05, "all methods": {"on_each_member's_sign": {"agree": 3, "disagree": 0, "too_close_to_tell": 2}, "on_each_pair's_order": {"agree": 7, "disagree": 2, "too_close_to_tell": 1}}, "PBEsol against r²SCAN": {"on_each_member's_sign": {"agree": 4, "disagree": 0, "too_close_to_tell": 1}, "on_each_pair's_order": {"agree": 9, "disagree": 0, "too_close_to_tell": 1}, "mean_difference": -0.152, "mean_absolute_difference_as_percent_of_the_mean_size": 17.7, "mean_absolute_difference_in_changes_between_members_as_percent_of_their_mean_size": 9.9}, "RPBE against r²SCAN": {"on_each_member's_sign": {"agree": 3, "disagree": 0, "too_close_to_tell": 2}, "on_each_pair's_order": {"agree": 7, "disagree": 1, "too_close_to_tell": 2}, "mean_difference": -0.626, "mean_absolute_difference_as_percent_of_the_mean_size": 72.8, "mean_absolute_difference_in_changes_between_members_as_percent_of_their_mean_size": 59.8}}}]}